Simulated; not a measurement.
{"formula": "AgGaTeS", "space_group": "I2_12_12_1", "property": "Pockels effect", "method": {"name": "r²SCAN perturbation theory for χ⁽²⁾, the Raman tensors and the Born charges, and r²SCAN+rVV10 finite displacements for the vibrations at Γ, in a clamped cell at 0 K and at low optical frequency", "program": "The DFT code, with our own scripts for combining those by Veithen, Gonze and Ghosez's formula", "known_error": "In our tests of χ⁽²⁾, from which the electrons' part follows, on CdTe, ZnGeP₂, GaAs and ZnO, whose gaps in r²SCAN are under 1.5 eV, the largest entries were 1.2, 1.2, 1.35 and 3.2 times those measured with infrared light (ZnO's by Zu et al., arXiv:2304.14532), and a smaller entry was far rougher."}, "notes": ["The electrons' response keeps r²SCAN's own gap, which is about 1.1 eV on its k-mesh, though a mesh can miss the band edges. The electrons' part of r doesn't rest on the vibrations, and is given for its own best directions.", "The values leave out spin–orbit coupling.", "The remaining notes are on the crystal's structure and ground state.", "r²SCAN+rVV10 puts Cu's and Ag's filled d levels too high, so such a compound's gap is typically 0.6 to 1.1 eV too narrow, and can close."], "values": {"largest_r_pm_per_V": null, "largest_n3r_pm_per_V": null, "largest_n3r_over_the_permittivity_along_the_field_pm_per_V": null, "largest_electrons_part_pm_per_V": 2.83, "refractive_indices_for_light_polarised": {"along a": 2.794, "along b": 2.858, "along c": 2.816}}, "structure": {"cell": {"a": 5.803, "b": 6.272, "c": 11.094}, "sites": [["Ag", "4c", 0, 0.25, 0.0898], ["Ga", "4c", 0, 0.25, 0.6168], ["Te", "4a", 0.2521, 0, 0.25], ["S", "4b", 0.25, 0.5513, 0]], "relaxed_in": "r²SCAN+rVV10", "starting_structure": "a calculated one from the Open Quantum Materials Database"}, "ground_state": {"method": "r²SCAN+rVV10", "program": "dft", "energy_above_hull_meV_per_atom": 34, "magnetic_order": "none"}, "notes_on_the_results": {"notes": ["No r is given. A polar vibration, at 17i cm⁻¹, is too near zero to tell whether the crystal would distort, since for such a vibration a real frequency under 20 cm⁻¹ can't be told from an imaginary one. That vibration's kinetic energy is 72% Ag and 16% Te."]}, "run_times": {"this_property": ["r²SCAN DFPT Raman tensors and χ⁽²⁾ with their ground state (8 atoms, 4×4×4 k-mesh, 9×9×9 k-mesh for the density and further k-points of its own for the field's response): 6.2 min on 16 vCPUs (AMD EPYC).", "r²SCAN+rVV10 finite-difference Γ-point phonons with their ground state, 2 runs (8 atoms): 68 s (128 k-points) and 2.9 min (432 k-points) on 16 vCPUs (AMD EPYC).", "r²SCAN DFPT permittivity and Born charges with their ground state (8 atoms, 128 k-points, 432-point k-mesh for the density and further k-points of its own for the field's response): 66 s on 16 vCPUs (AMD EPYC).", "Together these used 3.0 vCPU-hours."]}}